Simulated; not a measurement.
{"property": "hyperfine couplings of a paramagnetic defect, as ESR and ENDOR would see them", "host": "zinc-blende InP", "formula": "InP", "defect": "O on a site of P next to Si on a site of In", "symbol": "O_P–Si_In", "charge": 1, "spin_S": "1/2", "method": "Every coupling is calculated by DFT, and not measured, in the plane-wave PAW program VASP 6.6.1 (a patched build), with the tensors as in Szász, Hornos, Marsman and Gali (Phys. Rev. B 88, 075202). Each is under its method's name: the screened hybrid HSE06; DD-PBE0, an unscreened hybrid with a share of 1/ε∞ = 0.103 of exact exchange (with ε∞ from r²SCAN in our DFT code); the meta-GGA r²SCAN; or the GGA PBEsol. With less exact exchange a trapped carrier tends to spread further. The cell has 216 sites, on r²SCAN's lattice from our DFT code, with one mean-value k-point, a cutoff of 400 eV and the PAW files In, O, P_GW and Si_GW. The starting structure and the spin came from an earlier search over sites, shapes and spins, in r²SCAN and HSE06 in our DFT code. HSE06 relaxed it at that spin, aiming at forces under 0.05 eV/Å. Each method was then made self-consistent at that one structure and spin, from HSE06's orbitals. To show the one k-point's error, which is probably smaller in the hybrids, PBEsol was also run on a 2×2×2 Monkhorst–Pack mesh. The contact term includes VASP's perturbative term for the core's polarisation at O, which VASP finds with a GGA's potential in every method. It leaves out the frozen core's polarisation at In, P and Si. No quadrupole coupling is given for In, as the field gradient there depends too much on the PAW file or on spin–orbit coupling. The calculation is scalar-relativistic, with no spin–orbit coupling, and so has no g shift and no orbital term. It has no vibrations either. Nuclear spins, moments and abundances are from EasySpin's table, after Stone (IAEA INDC(NDS)-0658 and 0650).", "lab_check": "For nuclei other than transition-metal guests' own, the method passed its check against 73 measured couplings of 45 centres: HSE06's median error in a coupling's size was 7%, with 65 within 30%. DD-PBE0's was 7%, r²SCAN's 10% and PBEsol's 19%. HSE06's median error in 16 measured quadrupole couplings' sizes was 8%, and 58 of 71 centres had the point group of their source's model. Signs weren't checked, and many of the measured values were read from abstracts or from others' tables. Another 8 measured centres have no finished calculation.", "known_error": "In tests in HSE06 on a few centres, the largest coupling of the atom with the most spin changed by up to 7% in a cell twice as large (5 centres, in SiC, AlN, Si₃N₄ and HfO₂), by up to 3% with a higher cutoff and finer grids (9 centres), and by under 1% when relaxed further (10). In the first two of those tests, weaker couplings changed by up to 11% and 6%. All of those were at the Γ point. For five more centres in smaller cells of InGaZnO₄, In₂O₃ and ZnO, three of them at a mean-value point, the higher cutoff and finer grids changed none by over 4%. In narrower gaps the spin reaches further, and the errors are larger: for Se⁺ in Si, in PBEsol, 512 sites on a mesh changed the nearest Si's coupling by about 20%, and a weaker one by over a factor of two. Each PAW file was tested on a few small radicals or free ions, against all-electron X2C in PySCF in the same functional, with the coupling's operator by our own code. Each isotope below has VASP's error in a for the worst test with s-like spin, and for the worst with pure p or d spin, whose a comes from polarisation alone, where there was such a test. Those errors are percentages of the all-electron HSE06 value, and a positive one lies on the side away from zero. With p or d spin, much of r²SCAN's and PBEsol's difference from HSE06 in a is this error in the core's treatment, so b and the atoms' spins compare the functionals more fairly. The field gradients weren't tested in that way. Quadrupole couplings of B, Zn, Ga, Ge and In may be somewhat off. Searching 61 defects again, with three times the random moves, found a lower state at 7 of their 183 stable charges (4%).", "definitions": "Couplings are for H = S·A·I, with the state's whole spin S, and include the sign of the isotope's magnetic moment. The isotropic part a is the contact term. The axial part b is half of the dipolar principal value of largest size, so an axial tensor has a + 2b along its axis and a − b across it. At g = 2, 28.0 MHz splits a line by 1 mT. Vzz is the electric field gradient's principal value of largest size, and η is |Vxx − Vyy|/|Vzz|. In the methods other than HSE06, b and Vzz are from the principal values whose axes lie nearest to HSE06's. An atom's spin is the net spin, in electrons, of all the space that is nearer to it than to any other atom, so a vacancy's is shared among its neighbours. The parts by angular momentum are those within its PAW sphere, which misses much of a diffuse orbital and can take in some of a neighbour's. Places are in Å from the defect's middle. They and the axes are in the Cartesian frame of the primitive cell below. A small v is a vacancy.", "notes": ["In the search this charge was never the lowest, at any Fermi level in the gap, so it would be seen only out of equilibrium, as after light or irradiation."], "structure_in_HSE06": {"in_words": "One O lies 0.98 Å from a 4-fold site of P, with 1 Si at 1.62 Å and 1 In at 2.27 Å. One Si lies on a 4-fold site of In, with 1 O at 1.62 Å and 3 P at 2.30 to 2.37 Å. Those two atoms are 1.62 Å apart.", "atoms_as_element_x_y_z_spin": ["O -0.36 -0.51 0.51 0.09", "Si 0.36 0.51 -0.51 0.01", "In 0.24 -2.06 2.06 0.05", "P 1.65 -0.68 -2.00 0.00", "P 1.65 2.00 0.68 0.00", "P -1.02 1.87 -1.87 0.00", "In -2.79 0.58 2.30 0.22", "In -2.79 -2.30 -0.58 0.22"]}, "spin_on_all_atoms_by_element": {"HSE06": {"In": 0.57, "O": 0.09, "P": 0.33, "Si": 0.01}, "DD-PBE0": {"In": 0.55, "O": 0.08, "P": 0.35, "Si": 0.01}, "r²SCAN": {"In": 0.55, "O": 0.08, "P": 0.36, "Si": 0.01}, "PBEsol": {"In": 0.53, "O": 0.08, "P": 0.38, "Si": 0.01}, "PBEsol on the mesh": {"In": 0.53, "O": 0.08, "P": 0.38, "Si": 0.01}}, "isotopes": {"¹⁷O": {"I": "5/2", "γ/2π_MHz/T": -5.774, "Q_barn": -0.0256, "natural_abundance_percent": 0.038, "tests_on_radicals": {"with s-like spin": {"all_electron_a_in_HSE06_MHz": -275, "VASP's_error_percent": {"HSE06": 3, "r²SCAN": 15, "PBEsol": 6}}, "with pure p spin": {"all_electron_a_in_HSE06_MHz": -58.8, "VASP's_error_percent": {"HSE06": 5, "r²SCAN": 69, "PBEsol": 19}}, "VASP's_error_in_b_in_HSE06_percent": 2}}, "²⁹Si": {"I": "1/2", "γ/2π_MHz/T": -8.465, "natural_abundance_percent": 4.6832, "tests_on_radicals": {"with s-like spin": {"all_electron_a_in_HSE06_MHz": -416, "VASP's_error_percent": {"HSE06": 1, "r²SCAN": -5, "PBEsol": 2}}, "with pure p spin": {"all_electron_a_in_HSE06_MHz": -145, "VASP's_error_percent": {"HSE06": 3, "r²SCAN": -15, "PBEsol": 8}}, "VASP's_error_in_b_in_HSE06_percent": -1}}, "¹¹⁵In": {"I": "9/2", "γ/2π_MHz/T": 9.386, "Q_barn": 0.77, "natural_abundance_percent": 95.71, "tests_on_radicals": {"with s-like spin": {"all_electron_a_in_HSE06_MHz": 3007, "VASP's_error_percent": {"HSE06": -1, "r²SCAN": 1, "PBEsol": 4}}, "with pure p spin": {"all_electron_a_in_HSE06_MHz": -489, "VASP's_error_percent": {"HSE06": 8, "r²SCAN": 53, "PBEsol": 2}}, "VASP's_error_in_b_in_HSE06_percent": 2}}, "³¹P": {"I": "1/2", "γ/2π_MHz/T": 17.251, "natural_abundance_percent": 100.0, "tests_on_radicals": {"with s-like spin": {"all_electron_a_in_HSE06_MHz": 1159, "VASP's_error_percent": {"HSE06": 2, "r²SCAN": -4, "PBEsol": 3}}, "with pure p spin": {"all_electron_a_in_HSE06_MHz": 131, "VASP's_error_percent": {"HSE06": 14, "r²SCAN": -21, "PBEsol": 31}}, "VASP's_error_in_b_in_HSE06_percent": -1}}}, "about_the_shells": "No symmetry was imposed on the runs. The approximate point group has those of the crystal's operations that keep the nearby atoms within 0.07 Å (0.2 Å in a flexible network, if its bonds match), and the main spins and their couplings within 15%, in HSE06 or on a mesh if one was run. Spins and tensors are averaged over it, since the supercell and its k-point often have less symmetry than the defect. Where they split like nuclei by more than that, the group found is too low. A shell is the nuclei of one element that lie about as far from the defect's middle and whose principal values match within about 5% of the largest, by symmetry or by chance. Its values are their mean, and its place, neighbours and axis are those of one of them. Only the defect's own atoms, those with the most spin and the most strongly coupled are given, and none that lies nearly as close to the defect's image in the next cell. The values are for one frozen structure, whose spin can be gathered on fewer atoms than ESR finds. A real centre that hops or tunnels between like distortions shows their average, and one on another of the host's sites may differ.", "approximate_point_group": "Cs", "shells": [{"nucleus": "¹⁷O", "count": 1, "role": "the defect's own", "place_Å": "-0.36 -0.51 0.51", "from_the_nearest_atom_with_the_most_spin_Å": 3.2, "neighbours": "1 Si at 1.62 Å and 1 In at 2.27 Å", "spin_on_each_atom": {"HSE06": 0.086, "DD-PBE0": 0.083, "r²SCAN": 0.082, "PBEsol": 0.08, "PBEsol on the mesh": 0.082}, "spin_in_its_sphere_in_HSE06": {"s": 0.014, "p": 0.019}, "isotropic_a_MHz": {"HSE06": -123, "DD-PBE0": -120, "r²SCAN": -120, "PBEsol": -116, "PBEsol on the mesh": -119}, "core's_part_of_a_in_HSE06_MHz": 0.69, "axial_b_MHz": {"HSE06": -4.79, "DD-PBE0": -4.55, "r²SCAN": -4.82, "PBEsol": -4.1, "PBEsol on the mesh": -4.56}, "principal_values_in_HSE06_MHz": [-133, -118, -118], "axis_of_b_in_HSE06": "0.88 0.33 -0.33", "quadrupole_coupling_eQVzz/h_MHz": {"HSE06": -4.85, "DD-PBE0": -4.66, "r²SCAN": -4.53, "PBEsol": -4.41, "PBEsol on the mesh": -4.35}, "η_in_HSE06": 0.35}, {"nucleus": "²⁹Si", "count": 1, "role": "the defect's own", "place_Å": "0.36 0.51 -0.51", "from_the_nearest_atom_with_the_most_spin_Å": 4.22, "neighbours": "1 O at 1.62 Å and 3 P at 2.30 to 2.37 Å", "spin_on_each_atom": {"HSE06": 0.012, "DD-PBE0": 0.013, "r²SCAN": 0.013, "PBEsol": 0.015, "PBEsol on the mesh": 0.014}, "spin_in_its_sphere_in_HSE06": {"s": 0.002, "p": 0.006}, "isotropic_a_MHz": {"HSE06": -14.0, "DD-PBE0": -16.2, "r²SCAN": -15.5, "PBEsol": -18.0, "PBEsol on the mesh": -15.0}, "axial_b_MHz": {"HSE06": -2.12, "DD-PBE0": -2.18, "r²SCAN": -2.18, "PBEsol": -2.19, "PBEsol on the mesh": -2.3}, "principal_values_in_HSE06_MHz": [-18.2, -11.9, -11.8], "axis_of_b_in_HSE06": "-0.28 -0.68 0.68"}, {"nucleus": "¹¹⁵In", "count": 2, "role": "the one with the most spin in HSE06", "place_Å": "-2.79 -2.30 -0.58", "neighbours": "3 P at 2.54 to 2.56 Å", "spin_on_each_atom": {"HSE06": 0.217, "DD-PBE0": 0.201, "r²SCAN": 0.209, "PBEsol": 0.185, "PBEsol on the mesh": 0.183}, "spin_in_its_sphere_in_HSE06": {"s": 0.04, "p": 0.118, "d": 0.003}, "isotropic_a_MHz": {"HSE06": 916, "DD-PBE0": 859, "r²SCAN": 943, "PBEsol": 788, "PBEsol on the mesh": 760}, "axial_b_MHz": {"HSE06": 68.2, "DD-PBE0": 65.3, "r²SCAN": 68.9, "PBEsol": 60.6, "PBEsol on the mesh": 59.8}, "principal_values_in_HSE06_MHz": [1053, 851, 845], "axis_of_b_in_HSE06": "0.53 0.57 0.63"}, {"nucleus": "¹¹⁵In", "count": 1, "place_Å": "0.24 -2.06 2.06", "from_the_nearest_atom_with_the_most_spin_Å": 4.02, "neighbours": "1 O at 2.27 Å and 3 P at 2.55 to 2.65 Å", "spin_on_each_atom": {"HSE06": 0.047, "DD-PBE0": 0.047, "r²SCAN": 0.042, "PBEsol": 0.047, "PBEsol on the mesh": 0.053}, "spin_in_its_sphere_in_HSE06": {"s": 0.006, "p": 0.019, "d": 0.001}, "isotropic_a_MHz": {"PBEsol": 164, "PBEsol on the mesh": 236}, "axial_b_MHz": {"HSE06": 11.6, "DD-PBE0": 12.1, "r²SCAN": 10.9, "PBEsol": 12.1, "PBEsol on the mesh": 13.2}, "principal_values_in_HSE06_MHz": [163, 129, 127], "axis_of_b_in_HSE06": "0.73 -0.48 0.48"}, {"nucleus": "¹¹⁵In", "count": 2, "place_Å": "-5.69 -5.28 -0.65", "from_the_nearest_atom_with_the_most_spin_Å": 4.16, "neighbours": "4 P at 2.55 to 2.57 Å", "spin_on_each_atom": {"HSE06": 0.013, "DD-PBE0": 0.013, "r²SCAN": 0.013, "PBEsol": 0.013, "PBEsol on the mesh": 0.012}, "spin_in_its_sphere_in_HSE06": {"s": 0.004, "p": 0.008, "d": 0.002}, "isotropic_a_MHz": {"HSE06": 92.7, "DD-PBE0": 92.7, "r²SCAN": 92.3, "PBEsol": 93.3, "PBEsol on the mesh": 80.0}, "axial_b_MHz": {"HSE06": 5.59, "DD-PBE0": 5.44, "r²SCAN": 5.71, "PBEsol": 5.09, "PBEsol on the mesh": 5.0}, "principal_values_in_HSE06_MHz": [104, 87.9, 86.4], "axis_of_b_in_HSE06": "0.47 0.40 0.79"}, {"nucleus": "³¹P", "count": 2, "place_Å": "-4.23 -0.87 3.81", "from_the_nearest_atom_with_the_most_spin_Å": 2.54, "neighbours": "4 In at 2.54 to 2.57 Å", "spin_on_each_atom": {"HSE06": 0.051, "DD-PBE0": 0.051, "r²SCAN": 0.053, "PBEsol": 0.048, "PBEsol on the mesh": 0.049}, "spin_in_its_sphere_in_HSE06": {"s": 0.004, "p": 0.023, "d": 0.001}, "isotropic_a_MHz": {"HSE06": 71.1, "DD-PBE0": 62.8, "r²SCAN": 78.5, "PBEsol": 55.7, "PBEsol on the mesh": 50.9}, "axial_b_MHz": {"HSE06": 15.7, "DD-PBE0": 15.6, "r²SCAN": 16.2, "PBEsol": 14.5, "PBEsol on the mesh": 15.1}, "principal_values_in_HSE06_MHz": [103, 56.3, 54.5], "axis_of_b_in_HSE06": "-0.64 -0.36 0.68"}, {"nucleus": "¹¹⁵In", "count": 2, "place_Å": "-2.71 -5.23 -3.57", "from_the_nearest_atom_with_the_most_spin_Å": 4.19, "neighbours": "4 P at 2.55 to 2.59 Å", "spin_on_each_atom": {"HSE06": 0.007, "DD-PBE0": 0.007, "r²SCAN": 0.007, "PBEsol": 0.008, "PBEsol on the mesh": 0.007}, "spin_in_its_sphere_in_HSE06": {"s": 0.002, "p": 0.004, "d": 0.001}, "isotropic_a_MHz": {"PBEsol": 67.4, "PBEsol on the mesh": 49.1}, "axial_b_MHz": {"HSE06": 2.65, "DD-PBE0": 2.69, "r²SCAN": 2.77, "PBEsol": 2.63, "PBEsol on the mesh": 2.48}, "principal_values_in_HSE06_MHz": [66.9, 59.4, 58.5], "axis_of_b_in_HSE06": "0.82 0.38 0.42"}, {"nucleus": "¹¹⁵In", "count": 2, "place_Å": "-5.66 3.60 2.32", "from_the_nearest_atom_with_the_most_spin_Å": 4.17, "neighbours": "4 P at 2.55 to 2.58 Å", "spin_on_each_atom": {"HSE06": 0.009, "DD-PBE0": 0.008, "r²SCAN": 0.008, "PBEsol": 0.008, "PBEsol on the mesh": 0.009}, "spin_in_its_sphere_in_HSE06": {"s": 0.002, "p": 0.005, "d": 0.002}, "isotropic_a_MHz": {"HSE06": 55.5, "DD-PBE0": 53.2, "r²SCAN": 53.6, "PBEsol": 50.2, "PBEsol on the mesh": 58.1}, "axial_b_MHz": {"HSE06": 3.58, "DD-PBE0": 3.48, "r²SCAN": 3.69, "PBEsol": 3.24, "PBEsol on the mesh": 3.27}, "principal_values_in_HSE06_MHz": [62.7, 52.4, 51.4], "axis_of_b_in_HSE06": "-0.49 0.44 0.75"}], "agreement_between_methods": {"about": "Each is against HSE06. The overlap is 1 − Σ|s − s′|/Σ(|s| + |s′|) over all atoms, and is 1 where their spins are the same. The counts and the mean are over the shells above that have a principal value of 5 MHz or more in HSE06, and the mean is of the changes' sizes, in the principal value whose axis lies nearest to that of HSE06's largest.", "DD-PBE0": {"overlap_of_the_atoms'_spins": 0.96, "shells_with_the_same_sign_of_a": "8 of 8", "same_strongest_shell": true, "mean_change_in_the_largest_principal_value_percent": 6}, "r²SCAN": {"overlap_of_the_atoms'_spins": 0.97, "shells_with_the_same_sign_of_a": "8 of 8", "same_strongest_shell": true, "mean_change_in_the_largest_principal_value_percent": 4}, "PBEsol": {"overlap_of_the_atoms'_spins": 0.92, "shells_with_the_same_sign_of_a": "8 of 8", "same_strongest_shell": true, "mean_change_in_the_largest_principal_value_percent": 12}}, "host_crystal": {"space_group": "F-43m", "primitive_cell_Å": ["2.9534 -2.9534 0.0000", "-2.9534 0.0000 -2.9533", "2.9534 2.9534 0.0000"], "supercell_matrix": [[-3, -6, -3], [-3, 0, 3], [-3, 0, -3]], "nearest_image_Å": 17.7}, "run_times": ["a rough start in PBEsol or PBEsol+U, an HSE06 relaxation, and the couplings in HSE06 and then in the three other methods, and in PBEsol on a mesh, in VASP (216 atoms): 26,546 s on 32 vCPUs (AMD EPYC)."]}